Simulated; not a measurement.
{"material": "amorphous SiO₂/largely crystalline HfO₂ with an oxide layer of 50% Dy and 50% La", "family": "dipole layers between amorphous silica and largely crystalline hafnia", "design": {"dopant": "La", "codopant": "Dy", "share": 50}, "added_cations_1e14_per_cm2": {"Dy": 3.63, "La": 3.63}, "method": "Learned potentials made this structure. NEP89 quenched the two films, and PET-MAD relaxed them, and then, with every mass set to 25 u, melted the middle of the stack at 5000 K, held it at 3200 K for 4.5 ps, cooled it to 1400 K in 9 ps and then to 100 K, and relaxed it. r²SCAN in our DFT code at 500 eV (PAW, Γ point, dipole correction) then relaxed it for up to 12 steps, towards 0.12 eV/Å. Atoms tagged 0 stayed where the potentials put them, and those tagged 2 moved as one body. The undoped stacks' and crystalline oxides' values were calculated beforehand in our DFT code, with the same PAW files. A threshold shift is the vacuum step of a blank, which is the same stack with a layer of HfO₂, less this stack's. The learned potential is poor for open 4f shells, so it melted Y in place of Dy, and only the DFT relaxation tells the two apart. There Dy is trivalent, with its 4f electrons held in the core, so their levels are left out of the gap.", "check_against_measurements": "This method missed its check: for six elements, differences between mean shifts were 0.32 V off, where 0.25 was allowed and predicting no change gives 0.44. That supports a large change's direction, and not its size. The other quantities are unchecked. Measured with Dy alone, in other stacks: about −0.25 V from a 1 nm cap, of which an unknown share reached the interface (Van Elshocht et al., Journal of Vacuum Science and Technology B 27, 209, 2009).", "limits": "There is no silicon channel, gate metal or fixed charge, and the layer was put at the interface by hand. The potentials have no explicit long-range electrostatics. PET-MAD's energies favour large dipoles more than r²SCAN's do, so it probably exaggerates differences between layers. The slab's free faces can set its gap. The melt's height is fixed by an assumed volume for each oxide, which the added thickness mostly repeats.", "note": "This is one small glass. Its step scatters from glass to glass by 0.6 to 1.2 V, depending on the layer, so only the mean of many is a prediction. A state's shares are as our DFT code divides it among the atoms, and another division would give other shares.", "caution": "Some of these results are doubtful; see the notes after them.", "zero_of_the_shifts": "The blank only adds HfO₂ to HfO₂, which should shift nothing, yet its vacuum step lies 0.26 ± 0.05 V from that of the stack with no layer, for an unknown cause. So the zero of these shifts is unsure by about that much, and those from the blank were mostly more negative than the measured ones.", "threshold_shift_of_all_cells_V": {"mean": -0.479, "standard_error": 0.073, "cells": 128, "mean_from_the_stack_with_no_layer": -0.215}, "r2SCAN": {"vacuum_step_hafnia_less_silica_eV": 0.198, "slab_gap_eV": 3.46, "highest_filled_state_shares": {"O": 0.95, "Si": 0.0, "Hf": 0.05, "Dy": 0.0, "La": 0.0}, "lowest_empty_state_shares": {"O": 0.58, "Si": 0.39, "Hf": 0.0, "Dy": 0.0, "La": 0.03}, "threshold_shift_V": -1.875, "largest_force_left_eV_per_angstrom": 0.068, "dopants": {"Dy": {"effective_coordination_number": 5.31, "oxygen_bond_angstrom": 2.256, "share_of_its_oxygens_on_Si": 0.21, "share_of_its_oxygens_on_Hf": 0.74}, "La": {"effective_coordination_number": 5.12, "oxygen_bond_angstrom": 2.4, "share_of_its_oxygens_on_Si": 0.41, "share_of_its_oxygens_on_Hf": 0.65}}, "Si_O_Si_bridges": 43, "oxygens_on_one_Si": 10, "O_O_bonds": 0}, "structure_from_the_learned_potentials": {"cell_angstrom": [10.5, 10.5, 29.0], "elements": "O O O O Si O O Si Si Si O O Si O O O O Si Si O O O O O Si Si O Si O O O O O Si Si Si O Si Si Si Si O O O O O O Si O O O O O O O O O O Si Si Si O O Si O O Si O O O Si O O O Hf O O Hf O O O Hf O O Hf O Hf Hf O O O O Hf Hf Hf O O O Hf Hf O O O O O O O Hf Hf Hf Hf O O Hf Hf O O O O Hf O O Hf Hf O Hf O Hf O O O Hf O O O O O O Hf O O O O O Dy O Dy O O O O O O O O O O La Dy La O La La Dy", "tags": "01001011111001110110111010011010100000000111001001101010000100000110111021211212122221222112111221122222221111111222111112112112121212122222121111111111111111111111", "positions_angstrom": [[6.782, 2.084, 7.25], [10.075, 7.306, 12.573], [2.41, 1.189, 8.047], [6.141, 0.869, 5.01], [0.833, 5.889, 15.814], [6.708, 7.78, 6.278], [5.868, 9.448, 11.185], [0.093, 0.662, 11.218], [0.103, 5.693, 9.493], [6.123, 7.851, 11.403], [3.583, 3.503, 9.61], [4.824, 8.987, 5.131], [7.979, 6.825, 6.696], [3.494, 5.761, 13.973], [6.633, 7.134, 9.993], [2.695, 4.122, 12.245], [10.348, 5.186, 7.932], [2.483, 0.43, 9.478], [8.212, 7.216, 9.574], [9.706, 1.882, 7.652], [1.46, 1.156, 10.5], [0.599, 7.172, 10.077], [8.994, 5.793, 10.032], [5.014, 4.557, 7.447], [5.34, 0.462, 10.847], [10.426, 5.354, 6.316], [1.465, 5.712, 5.864], [2.747, 4.502, 10.656], [2.126, 9.388, 9.081], [2.702, 5.34, 8.142], [1.147, 4.704, 10.267], [10.083, 3.88, 5.76], [10.233, 1.482, 12.539], [9.359, 0.531, 8.486], [7.016, 2.098, 5.637], [4.957, 0.007, 5.738], [5.346, 5.989, 5.188], [6.513, 0.741, 8.107], [1.21, 9.049, 7.77], [5.143, 7.518, 5.798], [9.977, 2.309, 6.106], [4.762, 7.268, 12.095], [8.378, 10.276, 13.866], [0.878, 7.484, 15.477], [9.336, 6.486, 5.821], [7.905, 10.429, 8.125], [3.853, 0.376, 10.285], [2.366, 6.455, 7.015], [0.948, 1.643, 5.771], [8.88, 8.411, 10.417], [6.183, 1.127, 9.638], [7.331, 5.355, 6.886], [10.131, 9.736, 16.265], [8.602, 1.874, 5.297], [3.92, 5.703, 10.218], [1.222, 7.476, 7.56], [6.362, 3.542, 5.237], [3.753, 7.246, 6.661], [2.174, 0.802, 6.451], [4.885, 6.494, 13.546], [5.979, 4.816, 6.166], [10.334, 9.829, 8.045], [5.356, 10.391, 7.336], [4.13, 4.898, 8.763], [1.809, 9.721, 6.423], [0.921, 5.064, 14.303], [2.417, 4.548, 13.858], [3.577, 0.885, 5.63], [9.441, 0.819, 10.074], [5.997, 5.283, 13.454], [10.293, 8.101, 11.185], [8.545, 7.534, 8.016], [7.694, 5.593, 22.164], [5.651, 1.461, 15.259], [2.442, 6.712, 22.46], [6.39, 9.522, 16.312], [0.461, 4.539, 19.425], [9.444, 1.461, 22.462], [9.512, 1.625, 20.393], [7.692, 8.12, 21.971], [0.194, 2.194, 15.495], [4.192, 4.129, 23.56], [4.184, 2.872, 21.977], [5.943, 8.085, 23.923], [2.442, 1.464, 22.462], [9.97, 5.403, 16.662], [5.944, 6.711, 22.455], [4.192, 9.378, 23.558], [2.445, 5.278, 23.99], [4.364, 1.114, 17.983], [2.394, 1.656, 20.358], [0.689, 8.119, 21.974], [7.741, 8.673, 19.778], [9.208, 1.578, 14.282], [9.584, 5.842, 18.751], [5.946, 5.277, 23.984], [0.691, 2.87, 21.979], [2.493, 9.119, 19.057], [4.115, 2.295, 19.538], [5.944, 1.461, 22.46], [9.443, 2.834, 23.932], [2.44, 8.086, 23.93], [5.943, 0.025, 23.987], [2.444, 0.027, 23.988], [4.192, 0.346, 22.168], [7.692, 2.869, 21.976], [7.92, 4.587, 19.286], [6.01, 5.428, 18.869], [7.748, 2.442, 19.699], [0.806, 8.306, 19.904], [4.236, 8.137, 19.789], [5.848, 9.258, 19.562], [8.285, 6.967, 14.958], [0.692, 9.374, 23.559], [7.693, 9.374, 23.557], [9.444, 0.024, 23.988], [0.683, 7.115, 18.328], [6.615, 2.724, 17.984], [5.941, 6.798, 20.376], [6.16, 0.834, 17.19], [9.395, 2.589, 18.195], [7.694, 0.344, 22.17], [9.447, 0.518, 17.666], [1.978, 2.029, 16.358], [9.442, 8.082, 23.926], [0.695, 2.514, 19.531], [4.466, 6.849, 18.261], [7.694, 4.127, 23.557], [7.78, 7.261, 18.346], [9.442, 5.276, 23.986], [2.351, 3.081, 18.172], [0.694, 4.126, 23.563], [2.466, 6.889, 20.367], [5.942, 2.837, 23.928], [2.154, 5.411, 16.553], [0.694, 0.343, 22.169], [0.695, 5.591, 22.17], [2.442, 2.836, 23.933], [9.445, 6.71, 22.457], [4.184, 8.121, 21.974], [0.924, 0.958, 17.987], [4.192, 5.595, 22.169], [9.699, 9.431, 19.249], [9.487, 7.054, 20.358], [9.664, 8.534, 14.457], [2.547, 0.278, 15.797], [2.533, 5.36, 18.618], [0.363, 9.567, 11.588], [7.662, 0.367, 18.7], [5.467, 1.226, 12.265], [2.917, 3.242, 14.709], [8.199, 1.296, 16.189], [5.924, 1.768, 20.362], [4.467, 4.275, 19.317], [6.376, 5.271, 16.901], [5.224, 7.629, 14.641], [7.251, 7.662, 12.518], [5.259, 3.002, 13.765], [1.663, 9.197, 16.883], [8.137, 3.719, 16.51], [8.069, 3.223, 14.054], [6.103, 9.889, 14.026], [8.348, 5.664, 13.1], [6.611, 7.353, 16.351]]}, "structure_after_r2SCAN": {"cell_angstrom": [10.5, 10.5, 29.0], "elements": "O O O O Si O O Si Si Si O O Si O O O O Si Si O O O O O Si Si O Si O O O O O Si Si Si O Si Si Si Si O O O O O O Si O O O O O O O O O O Si Si Si O O Si O O Si O O O Si O O O Hf O O Hf O O O Hf O O Hf O Hf Hf O O O O Hf Hf Hf O O O Hf Hf O O O O O O O Hf Hf Hf Hf O O Hf Hf O O O O Hf O O Hf Hf O Hf O Hf O O O Hf O O O O O O Hf O O O O O Dy O Dy O O O O O O O O O O La Dy La O La La Dy", "tags": "01001011111001110110111010011010100000000111001001101010000100000110111021211212122221222112111221122222221111111222111112112112121212122222121111111111111111111111", "positions_angstrom": [[6.782, 2.084, 7.25], [10.246, 7.308, 12.531], [2.41, 1.189, 8.047], [6.141, 0.869, 5.01], [1.288, 5.883, 15.664], [6.708, 7.78, 6.278], [5.98, 9.433, 11.022], [0.187, 0.657, 11.149], [0.162, 5.659, 9.496], [6.236, 7.865, 11.35], [3.603, 3.47, 9.531], [4.824, 8.987, 5.131], [7.979, 6.825, 6.696], [3.704, 5.697, 13.773], [6.716, 7.084, 9.972], [2.792, 3.954, 12.175], [10.348, 5.186, 7.932], [2.55, 0.409, 9.459], [8.29, 7.187, 9.576], [9.706, 1.882, 7.652], [1.522, 1.181, 10.417], [0.684, 7.133, 10.038], [9.063, 5.77, 10.043], [5.014, 4.557, 7.447], [5.404, 0.443, 10.83], [10.426, 5.354, 6.316], [1.465, 5.712, 5.864], [2.791, 4.413, 10.634], [2.17, 9.376, 9.05], [2.702, 5.34, 8.142], [1.192, 4.646, 10.252], [10.083, 3.88, 5.76], [10.435, 1.519, 12.448], [9.359, 0.531, 8.486], [7.016, 2.098, 5.637], [4.957, 0.007, 5.738], [5.346, 5.989, 5.188], [6.513, 0.741, 8.107], [1.21, 9.049, 7.77], [5.143, 7.518, 5.798], [9.977, 2.309, 6.106], [4.899, 7.289, 12.057], [8.732, 10.236, 13.804], [1.279, 7.458, 15.264], [9.336, 6.486, 5.821], [7.905, 10.429, 8.125], [3.903, 0.338, 10.293], [2.366, 6.455, 7.015], [0.948, 1.643, 5.771], [8.984, 8.384, 10.388], [6.187, 1.177, 9.615], [7.331, 5.355, 6.886], [10.654, 9.711, 16.135], [8.602, 1.874, 5.297], [3.938, 5.656, 10.228], [1.222, 7.476, 7.56], [6.362, 3.542, 5.237], [3.753, 7.246, 6.661], [2.174, 0.802, 6.451], [5.087, 6.468, 13.472], [5.979, 4.816, 6.166], [10.334, 9.829, 8.045], [5.356, 10.391, 7.336], [4.13, 4.898, 8.763], [1.809, 9.721, 6.423], [1.225, 4.959, 14.239], [2.697, 4.436, 13.766], [3.577, 0.885, 5.63], [9.472, 0.82, 10.068], [6.21, 5.273, 13.321], [10.409, 8.095, 11.142], [8.545, 7.534, 8.016], [8.351, 5.593, 21.971], [6.16, 1.393, 15.202], [3.099, 6.712, 22.268], [6.893, 9.464, 16.169], [1.058, 4.551, 19.244], [10.101, 1.461, 22.269], [10.166, 1.593, 20.208], [8.349, 8.119, 21.779], [0.643, 2.059, 15.367], [4.849, 4.129, 23.368], [4.841, 2.872, 21.785], [6.599, 8.085, 23.731], [3.099, 1.464, 22.269], [10.463, 5.422, 16.548], [6.601, 6.711, 22.263], [4.848, 9.378, 23.366], [3.102, 5.278, 23.798], [4.933, 1.087, 17.843], [3.031, 1.67, 20.169], [1.346, 8.119, 21.782], [8.386, 8.663, 19.572], [9.547, 1.535, 14.236], [10.154, 5.859, 18.597], [6.602, 5.277, 23.791], [1.347, 2.87, 21.787], [3.133, 9.052, 18.806], [4.752, 2.292, 19.372], [6.6, 1.461, 22.268], [10.1, 2.834, 23.739], [3.097, 8.086, 23.737], [6.599, 0.025, 23.794], [3.1, 0.027, 23.795], [4.849, 0.346, 21.976], [8.349, 2.869, 21.784], [8.531, 4.559, 19.122], [6.61, 5.339, 18.743], [8.384, 2.415, 19.562], [1.462, 8.29, 19.715], [4.868, 8.107, 19.587], [6.468, 9.209, 19.257], [8.524, 6.923, 14.883], [1.349, 9.374, 23.366], [8.35, 9.374, 23.364], [10.1, 0.024, 23.796], [1.297, 7.096, 18.141], [7.181, 2.682, 17.898], [6.547, 6.771, 20.183], [6.741, 0.75, 17.113], [10.004, 2.569, 18.041], [8.35, 0.344, 21.977], [10.053, 0.505, 17.552], [2.448, 1.916, 16.223], [10.099, 8.082, 23.734], [1.328, 2.531, 19.369], [5.148, 6.835, 18.024], [8.351, 4.127, 23.364], [8.386, 7.239, 18.161], [10.099, 5.276, 23.793], [2.893, 3.084, 17.957], [1.35, 4.126, 23.371], [3.115, 6.872, 20.162], [6.598, 2.837, 23.736], [2.668, 5.479, 16.341], [1.35, 0.343, 21.976], [1.352, 5.591, 21.978], [3.098, 2.836, 23.741], [10.102, 6.71, 22.264], [4.841, 8.121, 21.782], [1.53, 0.906, 17.847], [4.849, 5.595, 21.976], [10.354, 9.402, 19.04], [10.12, 7.08, 20.177], [9.939, 8.472, 14.468], [3.065, 0.198, 15.614], [3.083, 5.342, 18.402], [0.485, 9.569, 11.48], [8.291, 0.313, 18.606], [5.607, 1.159, 12.254], [3.302, 3.182, 14.62], [8.681, 1.243, 16.135], [6.551, 1.743, 20.194], [5.006, 4.278, 19.142], [6.916, 5.166, 16.779], [5.431, 7.547, 14.623], [7.372, 7.744, 12.467], [5.633, 2.939, 13.795], [2.18, 9.085, 16.663], [8.684, 3.712, 16.417], [8.407, 3.206, 14.006], [6.453, 9.795, 13.929], [8.531, 5.658, 13.035], [6.831, 7.302, 16.339]]}, "notes_on_the_results": {"known_limit": "Where our DFT code holds a lanthanide's 4f shell in the core, it uses pslibrary's PAW files with an added f projector. That projector was set by agreement with VASP, so a repeat in VASP isn't wholly independent. "}, "run_times": ["melt and quench of 2 cells with the learned potential PET-MAD, 64 runs (164 atoms): 2,774 to 5,912 s each on 4 vCPUs (AMD EPYC, Intel Xeon).", "r²SCAN relaxation in our DFT code, 128 runs (164 atoms): 111 to 2,070 s each on 16 vCPUs (AMD EPYC, Intel Xeon).", "HSE06 single point in our DFT code, 4 runs (164 atoms): 469 to 1,177 s each on 16 vCPUs (AMD EPYC, Intel Xeon)."]}